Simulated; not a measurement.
{"formula": "Zn2MnPd2O8", "space_group": "C2/m", "property": "electric field gradients and quadrupole couplings", "method": {"name": "r²SCAN", "program": "dft", "known_error": "In our tests on 74 crystals, none a known magnet or with a U, 83 quadrupole couplings lay typically 10% from the measured ones, but small ones can be far off, and in four salts with nearly degenerate d orbitals Fe's Mössbauer splittings were mostly 1.6 to 3 times too large."}, "notes": ["The gradients are for atoms at rest. Vzz is the tensor's principal value of largest size. A coupling is the size of eQVzz/h, for the isotope's tabulated quadrupole moment Q (Stone, IAEA, INDC(NDS)-0833, 2021). A site's number counts its element's sites in the structure's order.", "The gradients are those of the magnetic state, whose order, uneven filling of the orbitals or slight distortion can give a site a gradient or an asymmetry that the structure's symmetry forbids. Where it makes a site's atoms differ, the largest is given. An NQR line leaves out the hyperfine field of that order, which would split it.", "The remaining notes are on the crystal's structure and ground state.", "r²SCAN can choose the wrong magnetic order, or give one to a crystal that really has none."], "caution": "The crystal's structure or ground state is in some doubt; see the notes after the results.", "structure": {"cell": {"a": 9.649, "b": 5.927, "c": 5.028, "beta": 100.17}, "sites": [["Zn", "4i", 0.2981, 0, 0.9238], ["Mn", "2a", 0, 0, 0], ["Pd", "4h", 0, 0.2504, 0.5], ["O", "4i", 0.105, 0, 0.3533], ["O", "4i", 0.3886, 0, 0.6099], ["O", "8j", 0.1176, 0.2223, 0.8734]], "relaxed_in": "r²SCAN", "starting_structure": "a calculated one, made by putting other elements into a structure from the Materials Project or the Crystallography Open Database and relaxing it with the learned potential PET-OMat"}, "values": {"sites": {"Zn": {"Vzz_1e21_V_per_m2": 2.14, "asymmetry": 0.35, "isotope": "67Zn", "quadrupole_coupling_size_MHz": 6.32, "highest_NQR_line_MHz": 1.85}, "Mn": {"Vzz_1e21_V_per_m2": -2.04, "asymmetry": 0.11, "Vzz_axis": "at 26° to its shortest bond (to O)", "isotope": "55Mn", "quadrupole_coupling_size_MHz": 16.3, "highest_NQR_line_MHz": 4.88}, "Pd": {"Vzz_1e21_V_per_m2": null}, "O1": {"Vzz_1e21_V_per_m2": -6.02, "asymmetry": 0.28, "isotope": "17O", "quadrupole_coupling_size_MHz": 3.72, "highest_NQR_line_MHz": 1.1}, "O2": {"Vzz_1e21_V_per_m2": -16.2, "asymmetry": 0.15, "isotope": "17O", "quadrupole_coupling_size_MHz": 10.1, "highest_NQR_line_MHz": 3.0}, "O3": {"Vzz_1e21_V_per_m2": -8.22, "asymmetry": 0.78, "isotope": "17O", "quadrupole_coupling_size_MHz": 5.09, "highest_NQR_line_MHz": 1.39}}}, "ground_state": {"method": "r²SCAN", "program": "dft", "energy_above_hull_meV_per_atom": 39, "magnetic_order": "antiferromagnetic"}, "notes_on_the_results": {"notes": ["In 10²¹ V/m², Vzz comes out as +1.43 (asymmetry 0.27) at Pd. That isn't given as a value, since it's what is left of large parts that cancel, on which our codes have disagreed.", "By Löwdin's projections, Mn's d orbitals hold 5.01 electrons, and dxy + dx²−y² − (dxz + dyz)/2 − dz² is +0.01, with z along the axis of Vzz. These counts move charge from anions to cations, so they compare only between sites with like neighbours, and to about 0.03 electron. A positive imbalance makes Vzz more positive, but uneven p orbitals, which aren't counted, often outweigh it.", "The remaining notes are on the crystal's structure and ground state.", "Without a U, the gap in r²SCAN of a compound with moments on an open d shell can be several times too narrow."]}, "run_times": {"this_property": ["r²SCAN single point with electric field gradients (26 atoms, 168 k-points, spin-polarised): 1.8 min on 16 vCPUs (AMD EPYC).", "r²SCAN single point (26 atoms, 168 k-points, spin-polarised): 1.7 min on 16 vCPUs (AMD EPYC).", "Together these used 56 vCPU-minutes."]}}